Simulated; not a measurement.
{"formula": "Mg3FeAl9Si5", "space_group": "P-62m", "property": "orbital make-up of the electronic states", "method": {"name": "r²SCAN, with Löwdin's projections of the states", "program": "our DFT code", "known_error": "In our tests on 61 crystals, our DFT code and VASP agreed within 0.05 eV on a centre and 1 point on a share nine times in ten, but another choice of orbitals often changes a share by 10 to 60% of itself, and typically moves a centre by 0.1 eV, or by 0.3 for an early metal's d and 0.7 for a metal's p."}, "notes": ["Our DFT code projects the states on free atoms' orbitals, made orthogonal by Löwdin's method, and our own script averages over energy, so counts and shares are approximate.", "A shell's centre is the mean energy of the middle 80% of its filled states, over all its element's atoms, and its marks are the means around their 10% and 90% points. Its count includes its share of the bonds, so a formally empty shell has one too.", "Energies are from the Fermi level, and states are counted down to −12 eV, or −17 for Al 3p and Si 3p. A shell may have gaps between its marks, so its centre is a mean and needn't be a level. Weight in a distant band can pull a mark far out, and the centre too.", "Densities of states are of both spins, and are converged to about 5%, except beside narrow peaks and in dips. Those at the Fermi level are averaged over about 0.1 eV, so beside a steep edge they take in its tail.", "The rest of the states lies in shells that aren't named, such as most elements' outer s, or in no orbital, as between the atoms. Most metals' empty p shells aren't projected on, so their neighbours' counts and shares take in part of that weight.", "The remaining notes are on the crystal's structure and ground state.", "r²SCAN puts the magnetic metals Cr, Fe and Co too low in energy beside many of their compounds, so one that has been made can seem unstable, most of all where that element is among its competing phases."], "structure": {"cell": {"a": 6.588, "c": 7.839}, "sites": [["Mg", "3f", 0.4173, 0, 0], ["Fe", "1b", 0, 0, 0.5], ["Al", "3g", 0.3751, 0, 0.5], ["Al", "6i", 0.7507, 0, 0.2784], ["Si", "1a", 0, 0, 0], ["Si", "4h", "1/3", "2/3", 0.2614]], "relaxed_in": "r²SCAN", "starting_structure": "a measured one from the Crystallography Open Database"}, "values": {"filled_shells": {"Fe 3d": {"electrons_per_atom": 7.3, "centre_eV": -1.93, "lower_mark_eV": -3.6, "upper_mark_eV": -1.1}, "Al 3p": {"electrons_per_atom": 2.1, "centre_eV": -4.89, "lower_mark_eV": -9.9, "upper_mark_eV": -1.3}, "Si 3p": {"electrons_per_atom": 3.4, "centre_eV": -3.51, "lower_mark_eV": -7.1, "upper_mark_eV": -1.0}}, "states_at_the_fermi_level_per_eV_per_atom": 0.21, "mean_states_per_eV_per_atom_in_ranges_from_the_fermi_level": {"−1.5 to 0 eV": 0.33, "−0.3 to 0 eV": 0.2, "0 to 0.3 eV": 0.17, "0 to 1.5 eV": 0.34}, "shares_at_the_fermi_level_percent": {"Al 3p": 35, "Si 3p": 25, "Fe 3d": 8, "the rest": 31}, "states_at_the_fermi_level_per_eV_per_atom_of_its_element": {"Fe 3d": 0.31, "Al 3p": 0.15, "Si 3p": 0.19}}, "ground_state": {"method": "r²SCAN", "program": "our DFT code", "energy_above_hull_meV_per_atom": 32, "magnetic_order": "none"}, "notes_on_the_results": {"notes": ["Within 1.5 eV of the Fermi level the density of states, per eV and atom and averaged over about 0.1 eV, is highest (0.75) at the lower end of that range. Within 1.5 eV of the Fermi level it is lowest (0.13) at +0.25 eV."]}, "run_times": {"this_property": ["Our DFT code, r²SCAN single point with density of states (18 atoms, 180 k-points, 1,296-point k-mesh for the density of states): 25 s on 16 vCPUs (AMD EPYC)."]}}